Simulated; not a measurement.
{"formula": "Ca2V(HPO4)2(PO4)·H2O", "space_group": "C2/c", "property": "surface energy and band edges", "of": {"face": "(0 2 1)", "terminations": ["O, with H (out of HO) at 0.30 Å, O at 0.77 Å and O at 1.13 Å beneath it as cut", "O, with O (out of HO) at 0.69 Å and Ca at 1.12 Å beneath it as cut"]}, "method": {"name": "r²SCAN+U (U = 1 eV on V) on a slab", "program": "dft"}, "notes": ["The cut isn't flat, but goes round some atoms.", "The cut breaks 10.5 Ca–O (2.26 to 2.95 Å) and 3.5 V–O (1.97 to 2.07 Å) bonds per nm², besides 2.3 H···O (1.78 Å) hydrogen bonds, for the two new faces together.", "The slab's two sides differ, so its energy and stress are their means, and any pair of numbers is in the order of the terminations.", "With a U, the d or f electrons at a face may have several states, and no other was sought.", "The slab is bare and stoichiometric. A learned potential (PET-OMat) chose its cut.", "The remaining notes are on the crystal's structure and ground state.", "In our tests on oxides, the gap in r²SCAN with a U missed measured ones by 0.5 eV on average, and was about as often too wide as too narrow.", "r²SCAN+U can choose the wrong magnetic order, or give one to a crystal that really has none."], "caution": "Some of these results are doubtful; see the notes after them.", "structure": {"cell": {"a": 7.499, "b": 15.507, "c": 9.109, "beta": 113.15}, "sites": [["Ca", "8f", 0.2277, 0.0089, 0.937], ["V", "4c", 0.25, 0.25, 0], ["H", "8f", 0.0785, 0.1362, 0.2115], ["H", "8f", 0.1156, 0.3052, 0.4521], ["P", "4e", 0, 0.6035, 0.25], ["P", "8f", 0.1714, 0.1515, 0.6507], ["O", "4e", 0, 0.0998, 0.25], ["O", "8f", 0.0396, 0.2238, 0.5524], ["O", "8f", 0.0357, 0.452, 0.6272], ["O", "8f", 0.0874, 0.0606, 0.6194], ["O", "8f", 0.1571, 0.3558, 0.4083], ["O", "8f", 0.1869, 0.3433, 0.8416], ["O", "8f", 0.2524, 0.334, 0.1683]], "relaxed_in": "r²SCAN+U (U = 1 eV on V)", "starting_structure": "a measured one from the Crystallography Open Database", "slab": {"atoms": 138, "thickness_A": 17.1, "surface_cell": {"a": 7.5, "b": 11.41, "gamma": 90.8}}}, "values": {"mean_surface_energy_J_per_m2": null, "ionisation_energy_eV": null, "electron_affinity_eV": null}, "ground_state": {"method": "r²SCAN+U", "program": "dft", "energy_above_hull_meV_per_atom": 6, "magnetic_order": "ferromagnetic", "kind_of_order_is_decided_in_this_method": false}, "notes_on_the_results": {"notes": ["As cut, the slab has an electric field inside, from a polar cut or from charge that passes between its sides, and it wasn't relaxed. Another termination of this face needn't have one. Such a field tilts a slab's levels, and makes its energy depend on its thickness. So its figures are unreliable, and none is given as a value.", "The remaining notes are on the crystal's structure and ground state.", "The magnetic order is undecided, since the lowest states are too close to rank with confidence."], "on_the_method": {"known_error": "None applies, since it gives no value."}}, "run_times": {"this_property": ["The learned potential PET-OMat, first guess at the structure, which DFT may not use (46 atoms): 19 s on 4 vCPUs (AMD EPYC).", "The learned potential PET-OMat, screening and relaxations of candidate slabs, 6 runs: from 10 s (at most 96 atoms) to 16 min (at most 200 atoms, 7 faces) on 16 vCPUs, summing to 44 min.", "r²SCAN+U relaxation in a fixed cell, 8 runs (spin-polarised): from 59 s (46 atoms, 36 k-points, 7 steps) to 16 min (230 atoms, 3 k-points, cell with vacuum, 14 steps) on 16 vCPUs, summing to 36 min.", "r²SCAN+U single point, 12 runs (spin-polarised): from 14 s (46 atoms, 36 k-points) to 14 min (138 atoms, 40 k-points, cell with vacuum) on 16 vCPUs, summing to 44 min.", "r²SCAN+U single point with band energies, 2 runs (spin-polarised): 17 s (46 atoms, 20 k-points, bands at 1 k-point) and 15 min (230 atoms, 6 k-points, bands at 17 k-points, cell with vacuum) on 16 vCPUs.", "HSE06 single point (46 atoms, 20 k-points, spin-polarised): 73 s on 16 vCPUs (AMD EPYC).", "Together these used 38 vCPU-hours.", "These runs were for 5 cuts of its faces together."]}}